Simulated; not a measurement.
{"formula": "C7H9N3O", "space_group": "P2_1/c", "property": "orbital make-up of the electronic states", "method": {"name": "r²SCAN+rVV10, with Löwdin's projections of the states", "program": "our DFT code", "known_error": "In our tests on 61 crystals, our DFT code and VASP agreed within 0.05 eV on a centre and 1 point on a share nine times in ten, but another choice of orbitals often changes a share by 10 to 60% of itself, and typically moves a centre by 0.1 eV, or by 0.3 for an early metal's d and 0.7 for a metal's p."}, "notes": ["Our DFT code projects the states on free atoms' orbitals, made orthogonal by Löwdin's method, and our own script averages over energy, so counts and shares are approximate.", "A shell's centre is the mean energy of the middle 80% of its filled states, over all its element's atoms, and its marks are the means around their 10% and 90% points. Its count includes its share of the bonds, so a formally empty shell has one too.", "Energies are from the valence-band top, and states are counted down to −12 eV. A shell may have gaps between its marks, so its centre is a mean and needn't be a level. Weight in a distant band can pull a mark far out, and the centre too.", "The shares of the highest filled and the lowest empty state are means over any states that are degenerate with them. Those within 0.3 eV can differ, since a flatter band nearby can outweigh that state.", "The rest of the states lies in shells that aren't named, such as most elements' outer s, or in no orbital, as between the atoms.", "The remaining notes are on the crystal's structure and ground state.", "In a crystal of molecules, the gap in r²SCAN+rVV10 was typically 35 to 45% narrower than by G₀W₀ in our tests."], "caution": "Some of these results are doubtful; see the notes after them.", "values": {"filled_shells": {"C 2p": {"electrons_per_atom": 2.7, "centre_eV": -5.43, "lower_mark_eV": -10.1, "upper_mark_eV": -1.4}, "H 1s": {"electrons_per_atom": 0.6, "centre_eV": -7.1, "lower_mark_eV": -10.7, "upper_mark_eV": -3.7}, "O 2p": {"electrons_per_atom": 4.7, "centre_eV": -3.63, "lower_mark_eV": -7.5, "upper_mark_eV": -1.5}, "N 2p": {"electrons_per_atom": 3.9, "centre_eV": -5.78, "lower_mark_eV": -10.1, "upper_mark_eV": -1.0}}, "shares_within_0.3_eV_of_the_valence_band_top_percent": {"C 2p": 54, "N 2p": 41, "O 2p": 2, "H 1s": 1, "the rest": 2}, "shares_within_0.3_eV_of_the_conduction_band_bottom_percent": {"C 2p": 68, "N 2p": 15, "O 2p": 10, "H 1s": 2, "the rest": 5}, "shares_of_the_highest_filled_state_percent": {"C 2p": 55, "N 2p": 42, "O 2p": 2, "the rest": 1}, "shares_of_the_lowest_empty_state_percent": {"C 2p": 68, "N 2p": 15, "O 2p": 9, "H 1s": 3, "the rest": 5}}, "structure": {"cell": {"a": 5.051, "b": 14.101, "c": 10.047, "beta": 105.04}, "sites": [["C", "4e", 0.0112, 0.0476, 0.1905], ["C", "4e", 0.0293, 0.6926, 0.4614], ["C", "4e", 0.0751, 0.2228, 0.5055], ["C", "4e", 0.1204, 0.1357, 0.1469], ["C", "4e", 0.3361, 0.191, 0.5804], ["C", "4e", 0.3822, 0.1665, 0.2189], ["C", "4e", 0.4895, 0.2508, 0.1867], ["H", "4e", 0.0448, 0.678, 0.0758], ["H", "4e", 0.2342, 0.6724, 0.5189], ["H", "4e", 0.2521, 0.1288, 0.8715], ["H", "4e", 0.3091, 0.541, 0.4883], ["H", "4e", 0.3234, 0.069, 0.4687], ["H", "4e", 0.3373, 0.061, 0.7572], ["H", "4e", 0.3063, 0.7267, 0.7578], ["H", "4e", 0.3786, 0.5834, 0.8972], ["H", "4e", 0.5016, 0.1225, 0.3013], ["O", "4e", 0.1119, 0.0096, 0.3046], ["N", "4e", 0.2087, 0.509, 0.3984], ["N", "4e", 0.3518, 0.0675, 0.8601], ["N", "4e", 0.4302, 0.1052, 0.5532]], "relaxed_in": "r²SCAN+rVV10", "starting_structure": "a measured one from the Crystallography Open Database"}, "ground_state": {"method": "r²SCAN+rVV10", "program": "our DFT code", "energy_above_hull_meV_per_atom": 180, "magnetic_order": "none"}, "notes_on_the_results": {"notes": ["What a shell has below the lowest energy that is counted, as in the 2s bands of N, O and F, is left out, so its count can be short. That limit may run through a band here, so the marks and centres of C 2p, H 1s and N 2p may depend on it.", "The remaining notes are on the crystal's structure and ground state.", "Its volume ends 6% smaller and its cell's a ends 7% shorter than in the measured structure from which it began. The calculation leaves out thermal and zero-point expansion."]}, "run_times": {"this_property": ["Our DFT code, r²SCAN+rVV10 single point with density of states (80 atoms, 45 k-points, 288-point k-mesh for the density of states): 5.3 min on 16 vCPUs (Intel Xeon)."]}}